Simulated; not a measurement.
{"formula": "Ba6Ag2Zn", "space_group": "Fmmm", "property": "relaxed structure and formation energy", "method": {"name": "r²SCAN+rVV10", "program": "dft", "known_error": "On layered crystals in our tests, it missed measured formation enthalpies by 0.08 eV per atom and volumes by 1.9% on average. Its competing phases and elements may have used any of our builds. Put on one zero, their energies agreed within 0.13 meV per atom in nine of ten, but about one magnetic run in fifty ended in another state."}, "notes": ["A learned potential took the relaxation's first steps, and DFT finished it. No distortion of lower symmetry was looked for, except any that an order of spins or orbitals brings, so the crystal may be unstable against one.", "The hull is built from a list of measured and predicted phases of these elements, in the same method. Most of those were relaxed by a learned potential and then loosely by DFT, which in a few left the potential's cell as it was.", "In our tests the cohesive energies of 22 transition metals missed by 0.4 eV per atom on average, and a compound carries its elements' errors in proportion.", "The states at the Fermi level are averaged over about 0.1 eV.", "A label such as Ba1 counts that element's sites, in the structure's order.", "The formation energy is relative to bcc Ba, fcc Ag and hcp Zn.", "Our list of phases has no other structure of this formula, so none was compared."], "structure": {"cell": {"a": 5.793, "b": 15.142, "c": 17.406}, "sites": [["Ba", "8h", 0, 0.3737, 0], ["Ba", "16m", 0, 0.1263, 0.1664], ["Ag", "8i", 0, 0, 0.3351], ["Zn", "4a", 0, 0, 0]], "relaxed_in": "r²SCAN+rVV10", "before_relaxation": {"source": "a calculated one from the Alexandria database", "space_group": "Fmmm", "cell": {"a": 5.9, "b": 15.11, "c": 17.743}, "sites": [["Ba", "8h", 0, 0.371, 0], ["Ba", "16m", 0, 0.1291, 0.1662], ["Ag", "8i", 0, 0, 0.335], ["Zn", "4a", 0, 0, 0]]}}, "values": {"formation_energy_eV_per_atom": -0.152, "energy_above_hull_meV_per_atom": 3, "cohesive_energy_eV_per_atom": 2.53, "band_gap_eV": 0.0, "states_at_fermi_level_per_eV_per_atom": 0.97, "unenhanced_sommerfeld_coefficient_mJ_per_K2_per_mol_of_atoms": 2.29, "density_g_per_cm3": 4.81, "volume_Å3_per_atom": 42.41, "magnetic_order": "none", "dimensions_of_bonding": 2, "is_polar": false, "nearest_neighbours_Å": {"Ba–Ag": 3.45, "Ba–Zn": 3.47}, "neighbours": {"Ba1": "2 Ag at 3.45 Å, 2 Zn at 3.47 Å and 5 Ba (1 at 3.82 and 4 at 4.10 Å)", "Ba2": "1 Zn at 3.47 Å, 3 Ag (2 at 3.47 and 1 at 3.50 Å) and 5 Ba (1 at 3.82, 2 at 4.10 and 2 at 4.11 Å)", "Ag": "8 Ba (2 at 3.45, 4 at 3.47 and 2 at 3.50 Å) [cube]", "Zn": "8 Ba at 3.47 Å [cube]"}, "lowest_mixture_of_other_formulas": [{"formula": "BaAg", "space_group": "Pnma", "share_of_atoms": 0.444, "formation_energy_eV_per_atom": -0.242, "structure_is_from": "the Materials Project"}, {"formula": "Ba2Zn", "space_group": "I4/mmm", "share_of_atoms": 0.333, "formation_energy_eV_per_atom": -0.144, "structure_is_from": "the Materials Project"}, {"formula": "Ba", "share_of_atoms": 0.222}], "energy_above_that_mixture_meV_per_atom": 3}, "notes_on_the_results": {"notes": ["The strongest bonds, judged by their lengths, form layers, and the shortest contact between those is Ba–Ba at 4.74 Å.", "The relaxed crystal is itself among the listed phases, one from Alexandria.", "No lower state came from starting with parallel spins. The relaxation ended with a net 0.06 μB in its cell of 9 atoms, which counts as only a trace, so the final run had no spin."]}, "run_times": {"relaxation_and_ground_state": ["The learned potential PET-MAD, first guess at the structure, which DFT may not use (9 atoms): 11 s on 4 vCPUs (AMD EPYC).", "r²SCAN+rVV10 single point, 4 runs (9 atoms): from 12 s (81 k-points, light settings) to 44 s (81 k-points, spin-polarised, light settings) on 4 vCPUs (AMD EPYC), summing to 2.0 min.", "r²SCAN+rVV10 relaxation, 3 runs (9 atoms): from 16 s (324 k-points, 3 steps) to 65 s (160 k-points, spin-polarised, 5 steps) on 16 vCPUs (AMD EPYC), summing to 2.4 min.", "r²SCAN+rVV10 single point with band energies (9 atoms, 160 k-points, bands at 121 k-points): 15 s on 16 vCPUs (AMD EPYC).", "Together these used 51 vCPU-minutes."]}}